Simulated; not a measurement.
{"formula": "ZnSiN2", "space_group": "Pna2_1", "property": "band gap under pressure", "method": {"name": "r²SCAN, from cells of slightly less and more volume with the shape and atoms relaxed, at 0 K", "program": "dft", "known_error": "In our tests of r²SCAN on nine mostly stiff crystals without moments, the gap's dE/d ln V was on average 1.0 eV from the measured one and its dE/dP 7 meV per GPa, though a soft crystal's error per GPa can be many times that."}, "notes": ["The remaining notes are on the crystal's structure and ground state.", "The gap in r²SCAN is typically 20 to 30% too narrow, by our tests."], "values": {"gap_slope_with_pressure_meV_per_GPa": 38.9, "gap_slope_with_log_volume_eV": -8.33, "least_direct_gap_slope_with_log_volume_eV": -7.14, "hydrostatic_bulk_modulus_GPa": 214}, "structure": {"cell": {"a": 5.235, "b": 6.254, "c": 5.022}, "sites": [["Zn", "4a", 0.0837, 0.1245, 0], ["Si", "4a", 0.0727, 0.6251, 0.0009], ["N", "4a", 0.0555, 0.5988, 0.3468], ["N", "4a", 0.1077, 0.1519, 0.4055]], "relaxed_in": "r²SCAN", "starting_structure": "a calculated one from the Materials Project"}, "ground_state": {"method": "r²SCAN", "program": "dft", "energy_above_hull_meV_per_atom": 0, "band_gap_eV": 3.87, "magnetic_order": "none"}, "notes_on_the_results": {"notes": ["With 2% less and more volume (steps of 0.02 in ln V), and the shape and atoms relaxed, the pressure changes by +4.47 and −4.10 GPa, which is a bulk modulus of 214 GPa. Each 1% of volume changes a by 0.34%, b by 0.35% and c by 0.31%.", "The r²SCAN gap changes by +167 meV when squeezed and by −166 meV when stretched, so dE/d ln V is −8.33 eV and dE/dP is 38.9 meV per GPa.", "The least direct gap changes by +143 meV when squeezed and by −143 meV when stretched, so its dE/d ln V is −7.14 eV and its dE/dP is 33.3 meV per GPa."]}, "run_times": {"this_property": ["r²SCAN relaxation in a fixed cell, 6 runs (16 atoms, 240 k-points): from 13 s (1 step) to 26 s (5 steps) on 16 vCPUs, summing to 2.0 min.", "r²SCAN single point with band energies, 3 runs (16 atoms, 72 k-points): from 19 s (bands at 54 k-points) to 21 s (bands at 57 k-points) on 4 vCPUs (AMD EPYC), summing to 60 s.", "Together these used 36 vCPU-minutes."]}}